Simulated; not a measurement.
{"formula": "CaPd4GaSn2", "space_group": "R-3m", "property": "Mössbauer parameters", "of": {"nucleus": "119Sn"}, "method": {"name": "r²SCAN", "program": "dft", "known_error": "In our tests its isomer shifts missed 27 measured ones by 0.12 mm/s on average, and its splittings were typically a quarter off, and too large for tin(II)."}, "notes": ["The parameters are for atoms at rest. Velocities are for the γ ray of 23.87 keV. The splitting has the sign of eQVzz, for the excited level's tabulated quadrupole moment Q of −132 mb (Stone, IAEA, INDC(NDS)-0833, 2021).", "The isomer shift is against CaSnO₃ or SnO₂, from the density at the nucleus by a straight line that is fitted to the measured shifts of 27 sites. How well it ranks similar crystals hasn't been tested.", "Spin–orbit coupling is left out, which can move the gradients at and beside Sn. In our tests it moved some heavy elements' by next to nothing, and Bi's in Bi₂Se₃ by over half."], "values": {"sites": {"Sn": {"isomer_shift_mm_per_s": 1.75, "quadrupole_splitting_mm_per_s": -0.96, "Vzz_1e21_V_per_m2": 11.5, "asymmetry": 0, "Vzz_axis": "along c (towards a neighbouring Pd)"}}}, "structure": {"cell": {"a": 4.511, "c": 25.833}, "sites": [["Ca", "3a", 0, 0, 0], ["Pd", "6c", 0, 0, 0.1387], ["Pd", "6c", 0, 0, 0.4047], ["Ga", "3b", 0, 0, 0.5], ["Sn", "6c", 0, 0, 0.2482]], "relaxed_in": "r²SCAN", "starting_structure": "a calculated one from the Alexandria database"}, "ground_state": {"method": "r²SCAN", "program": "dft", "energy_above_hull_meV_per_atom": 85, "magnetic_order": "none"}, "notes_on_the_results": {"notes": ["By Löwdin's projections, Sn's valence shell holds 1.37 s and 2.82 p electrons, of which the p orbital along the axis of Vzz holds 0.90 electrons, and the two across it 0.96 each on average. These counts move charge from anions to cations, so they compare only between sites with like neighbours, and to about 0.03 electron. In our tests an imbalance of under 0.2 electron followed the gradient poorly. In a few test crystals an s electron was worth about +3.6 mm/s of shift, and a p electron −0.4."]}, "run_times": {"this_property": ["r²SCAN single point with electric field gradients, 2 runs (8 atoms): 10 s (1,372 k-points) and 18 s (2,916 k-points) on 16 vCPUs.", "r²SCAN single point (8 atoms, 722 k-points): 26 s on 4 vCPUs (AMD EPYC).", "Together these used 9.2 vCPU-minutes."]}}